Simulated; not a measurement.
{"formula": "Bi6TiV2O16", "space_group": "C2", "property": "second-order optical susceptibility", "method": {"name": "r²SCAN perturbation theory to third order, for the electrons at low frequency with the ions held", "program": "The DFT code, with our own scripts for the figures over directions", "known_error": "In our tests on 17 crystals with gaps over 1.5 eV in r²SCAN, a main entry was typically 15% from the one measured with infrared light and at worst 3 times it, in NaNO₂, and small entries were far rougher."}, "notes": ["The response has local fields but no excitons, and keeps r²SCAN's own gap, which is about 2.6 eV on its k-mesh, though a mesh can miss the band edges.", "d is half of χ⁽²⁾, in Voigt's notation with x along a, y along b and z normal to both. Symmetry, and Kleinman's at low frequency, gives the entries that aren't listed, and all change sign in the inverted crystal.", "A powder's d is Kurtz and Perry's root mean square over orientations, which ignores phase matching. The largest d is a size, without its sign.", "Miller's ratio is the powder's d over the cube of the mean linear susceptibility.", "Where a cation has a lone pair, as Pb, Bi and Sn can, r²SCAN can greatly overstate the polar distortion, as it did in PbTiO₃ and Sn₂P₂S₆.", "The tests that give the known error had no compound of Bi.", "The values leave out spin–orbit coupling."], "values": {"powder_d_pm_per_V": 2.45, "largest_d_with_pump_and_harmonic_polarised_alike_pm_per_V": 4.0, "light_polarised_for_that_d": "along b", "d_pm_per_V": {"d22": -4.0, "d16": -1.88, "d23": -0.68, "d14": 0.16}, "refractive_indices_for_light_polarised": {"at θ = 79° from z and φ = 180° from x": 2.309, "along b": 2.309, "at θ = 11° from z and φ = 0° from x": 2.379}, "miller_ratio_pm_per_V": 0.028}, "structure": {"cell": {"a": 15.642, "b": 5.554, "c": 11.473, "beta": 133.17}, "sites": [["Bi", "4c", 0.0059, 0, 0.3481], ["Bi", "4c", 0.164, 0.4983, 0.6794], ["Bi", "4c", 0.1757, 0.5588, 0.0157], ["Ti", "2a", 0, 0.966, 0], ["V", "4c", 0.1341, 0.4544, 0.2794], ["O", "2b", 0, 0.2461, 0.5], ["O", "2b", 0, 0.7611, 0.5], ["O", "4c", 0.0443, 0.6943, 0.1606], ["O", "4c", 0.0575, 0.1956, 0.1632], ["O", "4c", 0.1468, 0.4368, 0.4359], ["O", "4c", 0.1468, 0.7355, 0.8224], ["O", "4c", 0.1473, 0.915, 0.0664], ["O", "4c", 0.1499, 0.2307, 0.8182], ["O", "4c", 0.263, 0.4749, 0.3267]], "relaxed_in": "r²SCAN", "starting_structure": "a guess, made by putting other elements into another crystal's structure, and relaxing or resizing it with learned potentials"}, "ground_state": {"method": "r²SCAN", "program": "dft", "energy_above_hull_meV_per_atom": 0, "magnetic_order": "none"}, "notes_on_the_results": {"notes": ["The remaining notes are on the crystal's structure and ground state.", "Without spin–orbit coupling, a wide gap in r²SCAN of an oxide of Bi is typically within about 10% of the measured edge of absorption."]}, "run_times": {"this_property": ["r²SCAN DFPT Raman tensors and χ⁽²⁾ with their ground state (25 atoms, 32 k-points, further k-points of its own for the field's response): 5.3 min on 16 vCPUs (Intel Xeon)."]}}